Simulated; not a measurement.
{"subject": "A step of wet etching: the Ge–H bond of Ge(SiH₃)₃–H, attacked in water by OH⁻ with N(CH₃)₄⁺, with 3 further water molecules", "context": "The cluster is a free molecule that stands for one site of SiGe, with no lattice to hold it. The etchant is met in concentrated TMAH. Clusters and etchants are crossed systematically, so this needn't be a workable etch, and one step's rate isn't a film's etch rate.", "cluster_smiles": "[SiH3][Ge:1]([SiH3])([SiH3])[H:2]", "etchant_smiles": "[OH-:3].C[N+](C)(C)C", "numbered_atoms": "1 is the centre, 2 leaves it, and 3 or an atom like it attacks. Protons on N, O, S and halogens are free to move, so the names are of the starting forms.", "total_charge": 0, "method": {"search": "A learned potential (OrbMol-v2), with a correction for the solvent that we fitted to DFT, searched at random for the complexes, intermediates and saddles, with protons passing directly or by way of the other molecules. It kept only paths on which the named etchant breaks the named bond, though a water may bind the centre too, and which leave the cluster's other bonds whole. So an attack by another of the molecules, on another bond or on a capping group may be faster. Most of that search ran on a quicker network that we taught to copy the potential, which then refined the lowest. All structures are closed shells, so no path by way of radicals, or of the solid's own electrons and holes, was searched.", "structures_and_vibrations": "B3LYP-D4 in PySCF, in a C-PCM continuum of water with SMD's radii (but at least 2 Å for metals), then converged the lowest candidates, followed each saddle downhill to both its ends by relaxations in short steps, and gave the vibrations, by differences of its forces. Its basis is def2-SVP on H to F, and def2-TZVP on heavier atoms without the main groups' f functions, with diffuse functions on N, chalcogens and halogens. Every structure, vibration and energy here is from DFT or beyond. ", "energies": "Final energies are single points by PySCF, in the def2-TZVPD basis with density fitting, in SMD's continuum of water at 25 °C, with SMD18's radii for Br and I and at least 2 Å for each metal. Elements past Kr have def2's scalar-relativistic core potentials, and there is no other relativity, no spin–orbit coupling and no counterpoise correction. The second continuum is C-PCM, with 1.2 times the van der Waals radii (1.32 Å for H, and at least 2.4 Å for metals) and no surface tensions. The values in a vacuum are on the same structures. There most ions with two or more negative charges don't bind their last electrons, which only the basis holds in. CCSD(T) is a composite estimate of its basis limit in a vacuum, with ωB97M-V's solvation energy added: Hartree–Fock in quadruple zeta, MP2's correlation extrapolated from triple and quadruple zeta (both by PySCF), and Psi4's DLPNO-CCSD(T) less its local MP2 in triple zeta, with its normal cut-offs, but for a tight one on pairs and looser ones on triples. The bases are jun-cc-pV(n+d)Z for H, B to F and Al to Cl, cc-pwCVnZ for the d block, and aug-cc-pwCVnZ less its highest diffuse shell for the heavier p block, with core potentials from Cu on. The d block's outer cores and the heavier p block's d shells are correlated, and other cores are frozen. On 14 small reactions of ours, the local approximation was 0.014 eV (0.6% of their mean size) from canonical CCSD(T) on average, and at most 0.04 eV (3%), and bound every complex a little too weakly. ωB97M-V was repeated in def2-QZVPPD, as a check of the basis. Psi4 repeated ωB97M-V as a second code, with PCMSolver's IEF-PCM on the same spheres, in the median of five tilings. It began from PySCF's orbitals in a small basis, and took from PySCF SMD's surface tensions and any core potentials' integrals.", "charges_and_bond_orders": "Charges, Wiberg's bond orders (both in intrinsic atomic orbitals) and frontier levels are ωB97M-V's in SMD. Atoms are numbered by their lines in that point's own structure, and angles are in degrees.", "free_energies": "A free energy adds to each method's energy the zero-point and thermal terms of a rigid rotor and harmonic oscillator, with Grimme's free-rotor entropy for soft modes, at 1 mol/L. Each state is the lowest arrangement that was found for it, with no symmetry number or entropy of conformers, so values are for one bond. Changes of conformer and of hydrogen bonds, the moves of protons away from an intermediate's centre or within the reactants' and products' complexes, and a metal's uptake of water are all taken to be fast.", "barriers_and_rates": "The barrier is the largest rise in free energy along the path, from the separate reactants, their complex, or any intermediate that is reached before that rise's top. B3LYP-D4, with estimated thermal terms, judges which minima off the path are so reached. But where such a minimum seemed deep enough to raise the barrier, and its way in lay within about 30 kJ/mol of that top, ωB97M-V at 25 °C settles it for all methods. Every method's barrier is along the path that is lowest by ωB97M-V, which needn't be its own lowest. Rates are Eyring's, with no tunnelling or recrossing. The continuum is that of pure water at 25 °C at every temperature, which is a rough stand-in for a hot or concentrated bath, and its own entropy is counted in the energy. Bringing molecules together costs a gas's entropy here, so a barrier from the separate reactants probably grows too fast with temperature, by roughly 15 kJ/mol in 100 K, and these rates give no reliable activation energy."}, "known_errors": "These calculations missed their check against measurements, in every method. On 31 measured rates of molecules in water, ωB97M-V's barriers are 13 kJ/mol (17%) off on average, which is over a hundredfold in rate. It orders 49 of 53 clearly different pairs of molecules' rates rightly, but its differences are about as far off as the measured ones are large. Against 19 etch rates of Si, Ge and their compounds, each taken as one site's barrier, it's 27 kJ/mol (30%) off, and orders only 16 of 21 clear pairs rightly, so it doesn't predict selectivities. Its 22 activation energies are 30 kJ/mol (51%) too low on average. No molecule tested an oxidation, fluoride's attack on Si, or any bond of Si or Ge but Si–O, and nothing tested HfO₂, ZrO₂, a low-k film or any III–V compound but AlN. For bonds of Ge, ωB97M-V rightly makes SiGe slower than Si in TMAH, but with a barrier 40 kJ/mol (46%) too high. That of Ge in H₂O₂ is 57 (83%) too high, which wrongly makes it slower than Si there, though it really etches far faster. Water's own path also runs in such a bath, so a barrier above water's doesn't mean that this etchant slows the step. In our own tests, three new searches in place of the one, with an earlier and less thorough way of following them up, moved 102 barriers by 4 kJ/mol (6%) on average, 13 of them by over 10, and by at most 26. Converging and vibrating the structures again in a triple-zeta basis on every atom moved 21 smaller cases' barriers by 1.2 kJ/mol (1.4%) on average, and by at most 4. The forces leave out the grid's response. Adding it, on a finer grid, moved 34 structures' free energies by 0.3 kJ/mol on average (0.4% of a typical barrier), and by at most 3.", "separate_reactants": {"about": "The zero of every level is the cluster alone at 1 mol/L, and the etchant together with its waters at 1 mol/L, each in the continuum. That leaves out the coming together of C₄H₁₂N⁺ and OH⁻ from a dilute bath, whose free energy is +6 kJ/mol by ωB97M-V at 1 mol/L, from three waters round each.", "cluster": {"centre": "Ge2", "centre's_charge": -0.13, "centre's_neighbours": [{"atoms": "Ge2–H8", "group": "H, which leaves", "length_ang": 1.547, "bond_order": 0.97, "charge": -0.05}, {"atoms": "Ge2–Si1", "group": "SiH₃", "length_ang": 2.391, "bond_order": 0.99, "charge": 0.45, "angle_from_the_leaving_atom": 108}, {"atoms": "Ge2–Si3", "group": "SiH₃", "length_ang": 2.391, "bond_order": 0.99, "charge": 0.45, "angle_from_the_leaving_atom": 109}, {"atoms": "Ge2–Si4", "group": "SiH₃", "length_ang": 2.391, "bond_order": 0.99, "charge": 0.45, "angle_from_the_leaving_atom": 108}], "highest_filled_eV": -9.609, "lowest_empty_eV": 1.008}, "etchant_with_its_waters": {"molecules": "C₄H₁₂N⁺ + OH⁻ + 3 H₂O", "highest_filled_eV": -9.823}}, "mechanism": "direct: no adduct of the new group was found to lie on the path", "lowest_path_found": [{"point": "the reactants' complex", "molecules": "C₄H₁₂N⁺ + GeSi₃H₁₀ + OH⁻ + 3 H₂O", "free_energy_at_25_C_kJ_per_mol": {"ωB97M-V": 29.2, "PBE0-D3(BJ)": 29.0, "r²SCAN-D4": 32.0, "LC-ωPBE-D3(BJ)": 27.0, "ωB97M-V in C-PCM": 42.4}, "energy_without_thermal_terms_by_ωB97M-V_kJ_per_mol": -30.8, "centre": "Ge2", "centre's_charge": -0.13, "centre's_neighbours": [{"atoms": "Ge2–H5", "group": "H, which leaves", "length_ang": 1.539, "bond_order": 0.96, "charge": -0.06}, {"atoms": "Ge2–Si1", "group": "SiH₃", "length_ang": 2.39, "bond_order": 0.99, "charge": 0.44, "angle_from_the_leaving_atom": 109}, {"atoms": "Ge2–Si3", "group": "SiH₃", "length_ang": 2.39, "bond_order": 0.99, "charge": 0.45, "angle_from_the_leaving_atom": 109}, {"atoms": "Ge2–Si4", "group": "SiH₃", "length_ang": 2.392, "bond_order": 0.99, "charge": 0.44, "angle_from_the_leaving_atom": 108}]}, {"point": "held point 1", "what": "No lower saddle was found for this part, in which Ge2–O13 forms and Ge2–H5 breaks. In its place this is the structure relaxed with Ge2–H5 held apart, from which DFT falls to the bonded side when it's let go.", "force_left_on_that_bond_eV_per_ang": 0.12, "free_energy_at_25_C_kJ_per_mol": {"ωB97M-V": 117.5, "PBE0-D3(BJ)": 121.8, "r²SCAN-D4": 120.5, "LC-ωPBE-D3(BJ)": 126.5, "ωB97M-V in C-PCM": 120.3}, "energy_without_thermal_terms_by_ωB97M-V_kJ_per_mol": 70.9, "centre": "Ge2", "centre's_charge": 0.32, "centre's_neighbours": [{"atoms": "Ge2–H5", "group": "H, which leaves", "length_ang": 3.506, "bond_order": 0, "charge": -0.58}, {"atoms": "Ge2–Si1", "group": "SiH₃", "length_ang": 2.408, "bond_order": 0.96, "charge": 0.41, "angle_from_the_leaving_atom": 69}, {"atoms": "Ge2–Si3", "group": "SiH₃", "length_ang": 2.401, "bond_order": 0.97, "charge": 0.44, "angle_from_the_leaving_atom": 68}, {"atoms": "Ge2–Si4", "group": "SiH₃", "length_ang": 2.407, "bond_order": 0.96, "charge": 0.42, "angle_from_the_leaving_atom": 91}, {"atoms": "Ge2–O13", "group": "OH", "length_ang": 1.86, "bond_order": 0.71, "charge": -0.89, "hydrogen_bonds_accepted": 0, "angle_from_the_leaving_atom": 163}]}, {"point": "intermediate 1", "what": "an intermediate with the bond broken and a new group on the centre", "molecules": "GeSi₃H₁₀O + C₄H₁₂N⁺ + H⁻ + 3 H₂O", "free_energy_at_25_C_kJ_per_mol": {"ωB97M-V": 114.3, "PBE0-D3(BJ)": 112.1, "r²SCAN-D4": 109.5, "LC-ωPBE-D3(BJ)": 120.1, "ωB97M-V in C-PCM": 113.9}, "energy_without_thermal_terms_by_ωB97M-V_kJ_per_mol": 60.4, "centre": "Ge2", "centre's_charge": 0.3, "centre's_neighbours": [{"atoms": "Ge2–H5", "group": "H, which leaves", "length_ang": 3.417, "bond_order": 0, "charge": -0.57}, {"atoms": "Ge2–Si1", "group": "SiH₃", "length_ang": 2.404, "bond_order": 0.97, "charge": 0.41, "angle_from_the_leaving_atom": 69}, {"atoms": "Ge2–Si3", "group": "SiH₃", "length_ang": 2.404, "bond_order": 0.96, "charge": 0.42, "angle_from_the_leaving_atom": 115}, {"atoms": "Ge2–Si4", "group": "SiH₃", "length_ang": 2.401, "bond_order": 0.97, "charge": 0.42, "angle_from_the_leaving_atom": 129}, {"atoms": "Ge2–O6", "group": "OH", "length_ang": 1.839, "bond_order": 0.74, "charge": -0.83, "hydrogen_bonds_accepted": 2, "angle_from_the_leaving_atom": 40}]}, {"point": "saddle 1", "what": "Between the two ends of its descents, H24 moves from O6 to H5.", "unstable_mode_per_cm": "786i", "that_mode_mostly_changes": ["H5–H24", "O6–H24"], "free_energy_at_25_C_kJ_per_mol": {"ωB97M-V": 112.6, "PBE0-D3(BJ)": 108.4, "r²SCAN-D4": 103.2, "LC-ωPBE-D3(BJ)": 117.7, "ωB97M-V in C-PCM": 111.4}, "energy_without_thermal_terms_by_ωB97M-V_kJ_per_mol": 63.6, "note": "By ωB97M-V, with the thermal terms, it lies under a neighbouring minimum, and so is no barrier from that side.", "centre": "Ge2", "centre's_charge": 0.3, "centre's_neighbours": [{"atoms": "Ge2–H5", "group": "H, which leaves", "length_ang": 3.35, "bond_order": 0, "charge": -0.51}, {"atoms": "Ge2–Si1", "group": "SiH₃", "length_ang": 2.405, "bond_order": 0.96, "charge": 0.41, "angle_from_the_leaving_atom": 69}, {"atoms": "Ge2–Si3", "group": "SiH₃", "length_ang": 2.405, "bond_order": 0.96, "charge": 0.41, "angle_from_the_leaving_atom": 116}, {"atoms": "Ge2–Si4", "group": "SiH₃", "length_ang": 2.402, "bond_order": 0.97, "charge": 0.42, "angle_from_the_leaving_atom": 129}, {"atoms": "Ge2–O6", "group": "OH", "length_ang": 1.829, "bond_order": 0.76, "charge": -0.85, "hydrogen_bonds_accepted": 2, "angle_from_the_leaving_atom": 40}], "other_changing_bonds": [{"atoms": "H5–H24", "length_ang": 1.14, "bond_order": 0.39}, {"atoms": "O6–H24", "length_ang": 1.128, "bond_order": 0.51}]}, {"point": "the products' complex", "molecules": "GeSi₃H₉O⁻ + C₄H₁₂N⁺ + H₂ + 3 H₂O", "free_energy_at_25_C_kJ_per_mol": {"ωB97M-V": 22.8, "PBE0-D3(BJ)": 26.6, "r²SCAN-D4": 17.6, "LC-ωPBE-D3(BJ)": 25.5, "ωB97M-V in C-PCM": 19.8}, "energy_without_thermal_terms_by_ωB97M-V_kJ_per_mol": -9.1, "centre": "Ge2", "centre's_charge": 0.34, "centre's_neighbours": [{"atoms": "Ge2–H5", "group": "H₂, which leaves", "length_ang": 4.102, "bond_order": 0, "charge": -0.0}, {"atoms": "Ge2–Si1", "group": "SiH₃", "length_ang": 2.409, "bond_order": 0.95, "charge": 0.38}, {"atoms": "Ge2–Si3", "group": "SiH₃", "length_ang": 2.409, "bond_order": 0.95, "charge": 0.38}, {"atoms": "Ge2–Si4", "group": "SiH₃", "length_ang": 2.412, "bond_order": 0.95, "charge": 0.38}, {"atoms": "Ge2–O13", "group": "O", "length_ang": 1.788, "bond_order": 0.87, "charge": -0.95, "hydrogen_bonds_accepted": 3}], "imaginary_modes_counted_as_real_per_cm": ["38i"]}], "barrier": {"at_25_C_kJ_per_mol": {"ωB97M-V": 117.5, "PBE0-D3(BJ)": 121.8, "r²SCAN-D4": 120.5, "LC-ωPBE-D3(BJ)": 126.5, "ωB97M-V in C-PCM": 120.3}, "range_over_the_methods_kJ_per_mol": 9.0, "that_range_as_percent_of_ωB97M-V's_barrier": 8, "by_ωB97M-V_it_runs": "from the separate reactants to held point 1", "its_parts_by_ωB97M-V_kJ_per_mol": {"energy_in_a_vacuum": 61.3, "the_continuum": 9.7, "zero_point_energy": -4.4, "thermal_enthalpy": 2.7, "minus_T_times_entropy": 48.3}, "the_same_rise_by_the_structures'_B3LYP-D4_kJ_per_mol": 139.5, "the_same_rise_in_repeats_kJ_per_mol": {"ωB97M-V/def2-QZVPPD": 118.2, "ωB97M-V by Psi4": 117.8}}, "rates": [{"celsius": 25, "barrier_by_ωB97M-V_kJ_per_mol": 117.5, "log10_of_the_rate_per_second_with_1_mol_per_L_of_etchant_with_its_parts_together": {"ωB97M-V": -7.8, "PBE0-D3(BJ)": -8.5, "r²SCAN-D4": -8.3, "LC-ωPBE-D3(BJ)": -9.4, "ωB97M-V in C-PCM": -8.3}}, {"celsius": 80, "barrier_by_ωB97M-V_kJ_per_mol": 126.7, "log10_of_the_rate_per_second_with_1_mol_per_L_of_etchant_with_its_parts_together": {"ωB97M-V": -5.9, "PBE0-D3(BJ)": -6.5, "r²SCAN-D4": -6.3, "LC-ωPBE-D3(BJ)": -7.2, "ωB97M-V in C-PCM": -6.3}}], "another_path": {"mechanism": "associative: the centre takes a new group, and the bond breaks afterwards", "points": ["the reactants' complex", {"point": "saddle 2", "what": "Between the two ends of its descents, Ge2–O13 forms.", "unstable_mode_per_cm": "35i", "that_mode_mostly_changes": ["Ge2–O13"], "free_energy_at_25_C_kJ_per_mol": {"ωB97M-V": 102.3, "PBE0-D3(BJ)": 106.6, "r²SCAN-D4": 107.9, "LC-ωPBE-D3(BJ)": 111.6, "ωB97M-V in C-PCM": 112.3}, "energy_without_thermal_terms_by_ωB97M-V_kJ_per_mol": 49.6, "note": "By ωB97M-V, with the thermal terms, it lies under a neighbouring minimum, and so is no barrier from that side.", "centre": "Ge2", "centre's_charge": 0.05, "centre's_neighbours": [{"atoms": "Ge2–H5", "group": "H, which leaves", "length_ang": 1.689, "bond_order": 0.69, "charge": -0.25}, {"atoms": "Ge2–Si1", "group": "SiH₃", "length_ang": 2.39, "bond_order": 0.98, "charge": 0.43, "angle_from_the_leaving_atom": 91}, {"atoms": "Ge2–Si3", "group": "SiH₃", "length_ang": 2.383, "bond_order": 0.97, "charge": 0.44, "angle_from_the_leaving_atom": 97}, {"atoms": "Ge2–Si4", "group": "SiH₃", "length_ang": 2.39, "bond_order": 0.98, "charge": 0.43, "angle_from_the_leaving_atom": 92}, {"atoms": "Ge2–O13", "group": "OH", "length_ang": 2.286, "bond_order": 0.23, "charge": -1.09, "hydrogen_bonds_accepted": 0, "angle_from_the_leaving_atom": 178}], "other_imaginary_modes_counted_as_real_per_cm": ["5i"]}, {"point": "intermediate 2", "what": "an adduct", "molecules": "GeSi₃H₁₁O⁻ + C₄H₁₂N⁺ + 3 H₂O", "free_energy_at_25_C_kJ_per_mol": {"ωB97M-V": 105.4, "PBE0-D3(BJ)": 104.4, "r²SCAN-D4": 105.1, "LC-ωPBE-D3(BJ)": 114.2, "ωB97M-V in C-PCM": 109.7}, "energy_without_thermal_terms_by_ωB97M-V_kJ_per_mol": 42.3, "centre": "Ge2", "centre's_charge": 0.18, "centre's_neighbours": [{"atoms": "Ge2–H5", "group": "H, which leaves", "length_ang": 1.94, "bond_order": 0.44, "charge": -0.35}, {"atoms": "Ge2–Si1", "group": "SiH₃", "length_ang": 2.387, "bond_order": 0.97, "charge": 0.42, "angle_from_the_leaving_atom": 83}, {"atoms": "Ge2–Si3", "group": "SiH₃", "length_ang": 2.388, "bond_order": 0.97, "charge": 0.42, "angle_from_the_leaving_atom": 83}, {"atoms": "Ge2–Si4", "group": "SiH₃", "length_ang": 2.382, "bond_order": 0.97, "charge": 0.43, "angle_from_the_leaving_atom": 83}, {"atoms": "Ge2–O6", "group": "OH", "length_ang": 2.019, "bond_order": 0.43, "charge": -1.01, "hydrogen_bonds_accepted": 0, "angle_from_the_leaving_atom": 176}]}, {"point": "held point 2", "what": "No lower saddle was found for this part, in which Ge2–H5 breaks. In its place this is the structure relaxed with Ge2–H5 held apart, from which DFT falls to the bonded side when it's let go.", "force_left_on_that_bond_eV_per_ang": 0.14, "free_energy_at_25_C_kJ_per_mol": {"ωB97M-V": 123.1, "PBE0-D3(BJ)": 125.1, "r²SCAN-D4": 126.7, "LC-ωPBE-D3(BJ)": 129.3, "ωB97M-V in C-PCM": 124.4}, "energy_without_thermal_terms_by_ωB97M-V_kJ_per_mol": 76.5, "centre": "Ge2", "centre's_charge": 0.31, "centre's_neighbours": [{"atoms": "Ge2–H5", "group": "H, which leaves", "length_ang": 3.505, "bond_order": 0, "charge": -0.6}, {"atoms": "Ge2–Si1", "group": "SiH₃", "length_ang": 2.411, "bond_order": 0.96, "charge": 0.41, "angle_from_the_leaving_atom": 80}, {"atoms": "Ge2–Si3", "group": "SiH₃", "length_ang": 2.411, "bond_order": 0.96, "charge": 0.42, "angle_from_the_leaving_atom": 74}, {"atoms": "Ge2–Si4", "group": "SiH₃", "length_ang": 2.403, "bond_order": 0.97, "charge": 0.42, "angle_from_the_leaving_atom": 70}, {"atoms": "Ge2–O13", "group": "OH", "length_ang": 1.856, "bond_order": 0.72, "charge": -0.89, "hydrogen_bonds_accepted": 0, "angle_from_the_leaving_atom": 171}], "other_imaginary_modes_counted_as_real_per_cm": ["3i"]}, "intermediate 1", "saddle 1", "the products' complex"], "barrier_at_25_C_kJ_per_mol": {"ωB97M-V": 123.1, "PBE0-D3(BJ)": 125.1, "r²SCAN-D4": 126.7, "LC-ωPBE-D3(BJ)": 129.3, "ωB97M-V in C-PCM": 124.4}}, "a_third_path": {"mechanism": "associative: the centre takes a new group, and the bond breaks afterwards", "points": ["the reactants' complex", "saddle 2", "intermediate 2", {"point": "saddle 3", "what": "Between the two ends of its descents, Ge2–H5 breaks, H38 moves from O12 to H5 and H42 moves from O14 to O12.", "unstable_mode_per_cm": "644i", "that_mode_mostly_changes": ["O12–H38", "H5–H38"], "free_energy_at_25_C_kJ_per_mol": {"ωB97M-V": 124.0, "PBE0-D3(BJ)": 119.7, "r²SCAN-D4": 113.8, "LC-ωPBE-D3(BJ)": 127.1, "ωB97M-V in C-PCM": 127.7}, "energy_without_thermal_terms_by_ωB97M-V_kJ_per_mol": 75.9, "centre": "Ge2", "centre's_charge": 0.29, "centre's_neighbours": [{"atoms": "Ge2–H5", "group": "H₂, which leaves", "length_ang": 2.391, "bond_order": 0.09, "charge": -0.29}, {"atoms": "Ge2–Si1", "group": "SiH₃", "length_ang": 2.39, "bond_order": 0.98, "charge": 0.44, "angle_from_the_leaving_atom": 75}, {"atoms": "Ge2–Si3", "group": "SiH₃", "length_ang": 2.398, "bond_order": 0.96, "charge": 0.41, "angle_from_the_leaving_atom": 74}, {"atoms": "Ge2–Si4", "group": "SiH₃", "length_ang": 2.4, "bond_order": 0.96, "charge": 0.42, "angle_from_the_leaving_atom": 79}, {"atoms": "Ge2–O6", "group": "OH", "length_ang": 1.886, "bond_order": 0.65, "charge": -0.92, "hydrogen_bonds_accepted": 0, "angle_from_the_leaving_atom": 175}], "other_changing_bonds": [{"atoms": "H5–H38", "length_ang": 0.958, "bond_order": 0.56}, {"atoms": "O12–H38", "length_ang": 1.331, "bond_order": 0.34}, {"atoms": "O12–H42", "length_ang": 1.594, "bond_order": 0.18}]}, "the products' complex"], "barrier_at_25_C_kJ_per_mol": {"ωB97M-V": 124.0, "PBE0-D3(BJ)": 119.7, "r²SCAN-D4": 113.8, "LC-ωPBE-D3(BJ)": 127.1, "ωB97M-V in C-PCM": 127.7}}, "net_reaction": {"about": "That bond's reaction with the neutral reagent, between separate molecules in the continuum with no explicit water, each at 1 mol/L but for water, which is pure. Against eight measured equilibria, ωB97M-V's net reactions are 28 kJ/mol (109%) too favourable for the four in which HF replaces a borate's OH, and 6 (47%) off on average for the rest.", "smiles": "O + [SiH3][GeH]([SiH3])[SiH3] >> [H][H] + [OH][Ge]([SiH3])([SiH3])[SiH3]", "free_energy_at_25_C_kJ_per_mol": {"ωB97M-V": 17.2, "PBE0-D3(BJ)": 22.4, "r²SCAN-D4": 12.1, "LC-ωPBE-D3(BJ)": 21.8, "CCSD(T)": 21.6, "ωB97M-V in C-PCM": 13.3}, "energy_without_thermal_terms_by_ωB97M-V_kJ_per_mol": 30.3}, "starts_in_the_search": 8520, "doubts": ["Some of these results are doubtful; see the notes after them."], "series": ["Ge–H, with H or SiH₃ on the centre, in which what changes is the number of SiH₃ groups on the centre", "Ge–H, with OH or SiH₃ on the centre, in which what changes is the number of SiH₃ groups on the centre", "Ge–H, with F or SiH₃ on the centre, in which what changes is the number of SiH₃ groups on the centre", "Ge–H, with SiH₃ or GeH₃ on the centre, in which what changes is the number of GeH₃ groups on the centre", "M–H with three M′H₃ groups, in which what changes is the elements M and M′", "Ge(SiH₃)₃–H with each etchant"], "structures_ang": {"the separate cluster": ["Si 1.517 1.681 0.146", "Ge -0.335 0.299 -0.470", "Si 0.434 -1.801 -1.315", "Si -1.781 -0.033 1.405", "H 1.044 3.000 0.644", "H 2.298 1.022 1.225", "H 2.415 1.908 -1.017", "H -1.134 1.016 -1.584", "H 1.203 -2.516 -0.263", "H -0.711 -2.656 -1.726", "H 1.320 -1.600 -2.492", "H -2.950 -0.870 1.029", "H -2.279 1.270 1.921", "H -1.041 -0.719 2.496"], "the reactants' complex": ["Si -1.684 1.375 -3.145", "Ge 0.130 1.452 -1.592", "Si 0.494 3.680 -0.806", "Si 2.124 0.632 -2.630", "H -0.200 0.547 -0.393", "O -2.808 -0.928 -0.328", "C 1.842 -3.493 1.743", "N 1.212 -2.282 1.125", "C -0.026 -1.915 1.887", "C 0.850 -2.580 -0.299", "C 2.181 -1.138 1.168", "O -3.654 3.143 0.319", "O -2.720 0.986 1.449", "O -0.375 1.733 2.338", "H -1.904 -0.016 -3.622", "H -1.366 2.225 -4.323", "H -2.940 1.875 -2.531", "H 0.878 4.554 -1.946", "H -0.735 4.239 -0.185", "H 1.590 3.712 0.197", "H 2.476 1.487 -3.794", "H 3.262 0.648 -1.675", "H 1.935 -0.761 -3.112", "H -1.887 -1.062 -0.591", "H 1.122 -4.318 1.703", "H 2.099 -3.258 2.783", "H 2.745 -3.745 1.174", "H -0.722 -2.761 1.847", "H 0.257 -1.699 2.924", "H -0.471 -1.031 1.421", "H 0.147 -3.421 -0.310", "H 0.385 -1.688 -0.733", "H 1.766 -2.836 -0.845", "H 3.074 -1.416 0.596", "H 1.701 -0.260 0.723", "H 2.440 -0.943 2.215", "H -2.873 3.687 0.142", "H -3.290 2.306 0.771", "H -3.270 0.744 2.208", "H -2.766 -0.190 0.372", "H 0.263 1.287 1.762", "H -1.281 1.427 1.994"], "held point 1": ["Si -2.059 0.715 2.521", "Ge -2.039 2.713 1.178", "Si -0.109 4.106 1.491", "Si -2.612 2.293 -1.122", "H 0.956 0.925 0.827", "O 3.281 0.173 1.175", "C -0.796 -1.698 -1.074", "N 0.308 -2.653 -0.736", "C 1.595 -2.157 -1.325", "C 0.447 -2.743 0.755", "C -0.009 -4.007 -1.294", "O 1.080 1.589 -1.566", "O -3.381 3.816 1.841", "O 3.815 0.898 -1.501", "H -1.873 -0.499 1.689", "H -3.384 0.623 3.195", "H -1.005 0.759 3.566", "H 0.699 3.649 2.649", "H -0.587 5.489 1.764", "H 0.742 4.133 0.277", "H -2.130 3.390 -2.001", "H -4.095 2.222 -1.225", "H -2.040 1.008 -1.590", "H 3.228 -0.784 1.317", "H -0.550 -0.720 -0.648", "H -0.877 -1.631 -2.166", "H -1.730 -2.077 -0.642", "H 1.478 -2.096 -2.413", "H 2.391 -2.864 -1.065", "H 1.810 -1.169 -0.907", "H 0.675 -1.742 1.140", "H -0.500 -3.106 1.171", "H 1.261 -3.440 0.987", "H 0.810 -4.690 -1.040", "H -0.111 -3.919 -2.382", "H -0.949 -4.356 -0.849", "H 0.988 1.324 -0.592", "H 0.548 0.931 -2.040", "H 2.313 0.465 1.062", "H -4.244 3.374 1.811", "H 3.773 0.590 -0.568", "H 2.884 1.165 -1.671"], "intermediate 1": ["Si 1.898 -2.309 -0.883", "Ge -0.306 -1.762 -1.671", "Si -0.553 -2.351 -3.989", "Si -2.029 -2.756 -0.325", "H 1.507 1.072 -1.072", "O -0.539 0.058 -1.558", "C 0.254 1.202 4.228", "N 0.510 1.077 2.757", "C -0.199 -0.132 2.226", "C 1.983 0.937 2.513", "C 0.003 2.300 2.053", "O 1.558 2.238 -3.358", "O -2.700 1.012 -0.233", "O -1.111 1.321 -3.872", "H 1.999 -3.795 -0.853", "H 2.947 -1.792 -1.798", "H 2.139 -1.795 0.487", "H -1.922 -2.036 -4.472", "H -0.313 -3.809 -4.154", "H 0.433 -1.607 -4.815", "H -1.913 -2.333 1.093", "H -1.899 -4.235 -0.397", "H -3.370 -2.371 -0.835", "H 0.382 0.530 -1.318", "H 0.623 0.296 4.724", "H -0.825 1.311 4.385", "H 0.786 2.085 4.600", "H -1.271 -0.024 2.430", "H 0.199 -1.021 2.728", "H -0.023 -0.189 1.147", "H 2.337 0.037 3.030", "H 2.487 1.828 2.906", "H 2.147 0.850 1.432", "H 0.217 2.195 0.982", "H 0.519 3.176 2.463", "H -1.077 2.376 2.223", "H 1.591 1.805 -2.459", "H 0.651 2.025 -3.664", "H -2.455 1.092 0.700", "H -1.883 0.668 -0.678", "H -0.979 0.850 -3.005", "H -1.802 1.977 -3.698"], "saddle 1": ["Si 1.886 -2.272 -0.904", "Ge -0.324 -1.717 -1.672", "Si -0.573 -2.313 -3.989", "Si -2.024 -2.752 -0.327", "H 1.437 1.062 -1.041", "O -0.551 0.094 -1.544", "C 0.267 1.202 4.238", "N 0.502 1.079 2.763", "C -0.194 -0.144 2.246", "C 1.973 0.967 2.496", "C -0.039 2.291 2.065", "O 1.646 2.043 -3.429", "O -2.715 0.990 -0.224", "O -1.085 1.331 -3.857", "H 1.999 -3.757 -0.902", "H 2.931 -1.732 -1.810", "H 2.134 -1.784 0.475", "H -1.942 -2.001 -4.475", "H -0.334 -3.772 -4.154", "H 0.411 -1.573 -4.821", "H -1.912 -2.340 1.095", "H -1.871 -4.229 -0.407", "H -3.376 -2.390 -0.826", "H 0.429 0.585 -1.277", "H 0.661 0.305 4.729", "H -0.812 1.290 4.412", "H 0.787 2.097 4.600", "H -1.264 -0.054 2.464", "H 0.226 -1.024 2.746", "H -0.031 -0.203 1.165", "H 2.352 0.076 3.010", "H 2.465 1.869 2.878", "H 2.121 0.877 1.413", "H 0.156 2.187 0.991", "H 0.469 3.177 2.463", "H -1.117 2.349 2.255", "H 1.635 1.684 -2.503", "H 0.721 1.895 -3.722", "H -2.477 1.032 0.713", "H -1.893 0.661 -0.677", "H -0.961 0.871 -2.979", "H -1.711 2.048 -3.678"], "the products' complex": ["Si -2.055 -1.320 1.633", "Ge -0.693 0.614 2.092", "Si -1.559 2.602 1.044", "Si -0.706 0.976 4.476", "H -3.455 0.519 -0.939", "O 2.788 0.556 3.418", "C 0.089 -0.749 -4.189", "N 0.456 -0.851 -2.741", "C 0.097 -2.213 -2.228", "C 1.930 -0.630 -2.580", "C -0.289 0.188 -1.959", "O 1.616 -2.160 1.061", "O 0.983 0.324 1.539", "O 1.993 2.141 -0.037", "H -3.475 -1.045 1.983", "H -1.996 -1.722 0.205", "H -1.599 -2.474 2.456", "H -0.771 3.789 1.474", "H -2.975 2.824 1.448", "H -1.507 2.530 -0.439", "H -2.095 1.221 4.955", "H 0.120 2.156 4.850", "H -0.176 -0.208 5.207", "H 2.079 0.490 2.698", "H 0.640 -1.517 -4.744", "H 0.360 0.251 -4.548", "H -0.992 -0.909 -4.286", "H -0.983 -2.357 -2.352", "H 0.370 -2.269 -1.169", "H 0.652 -2.960 -2.808", "H 2.180 -0.713 -1.516", "H 2.462 -1.393 -3.160", "H 2.174 0.373 -2.951", "H -1.364 0.002 -2.064", "H 0.012 0.110 -0.909", "H -0.029 1.176 -2.355", "H 1.813 -2.537 1.930", "H 2.770 1.482 3.699", "H -4.118 0.617 -0.579", "H 1.357 -1.198 1.253", "H 1.591 1.443 0.579", "H 2.303 2.841 0.554"], "saddle 2": ["Si 1.877 0.578 -0.650", "Ge -0.215 1.661 -1.048", "Si -0.543 2.779 -3.127", "Si -2.121 1.330 0.355", "H 0.269 3.018 -0.168", "O 0.902 3.038 2.424", "C -2.114 -2.882 0.220", "N -0.751 -3.301 0.684", "C 0.111 -3.597 -0.507", "C -0.134 -2.194 1.483", "C -0.866 -4.528 1.536", "O 2.344 4.559 -0.847", "O -0.794 -0.179 -2.276", "O 3.434 4.145 1.748", "H 2.127 0.474 0.815", "H 2.971 1.413 -1.221", "H 1.996 -0.785 -1.228", "H -1.889 2.472 -3.682", "H 0.468 2.328 -4.123", "H -0.434 4.263 -3.031", "H -3.167 0.476 -0.269", "H -2.744 2.644 0.680", "H -1.733 0.698 1.646", "H 0.971 2.094 2.639", "H -2.005 -1.996 -0.415", "H -2.557 -3.708 -0.349", "H -2.725 -2.651 1.100", "H 0.184 -2.690 -1.117", "H -0.355 -4.408 -1.080", "H 1.103 -3.900 -0.151", "H -0.073 -1.303 0.850", "H -0.770 -1.995 2.353", "H 0.867 -2.508 1.800", "H 0.139 -4.816 1.869", "H -1.314 -5.328 0.935", "H -1.502 -4.295 2.398", "H 1.540 4.041 -0.627", "H 2.803 4.012 -1.504", "H 0.622 3.046 1.482", "H -1.724 -0.080 -2.530", "H 2.619 3.737 2.110", "H 3.184 4.337 0.819"], "intermediate 2": ["Si -2.889 -1.066 0.541", "Ge -1.382 -1.252 2.384", "Si -0.599 0.781 3.360", "Si -0.087 -3.235 2.642", "H -0.045 -0.858 1.033", "O -2.713 -1.769 3.811", "C -0.073 2.099 -0.570", "N 0.242 1.945 -2.028", "C 0.275 3.294 -2.680", "C -0.812 1.101 -2.678", "C 1.577 1.281 -2.181", "O 0.544 -2.101 -1.104", "O 2.480 -0.165 1.225", "O 3.260 -1.727 -1.019", "H -2.767 0.271 -0.098", "H -2.582 -2.090 -0.494", "H -4.316 -1.244 0.933", "H -1.375 1.185 4.567", "H 0.826 0.648 3.773", "H -0.680 1.902 2.384", "H 1.317 -2.881 2.985", "H -0.058 -3.986 1.356", "H -0.587 -4.166 3.693", "H -3.380 -1.073 3.909", "H -0.091 1.105 -0.109", "H 0.707 2.717 -0.109", "H -1.052 2.583 -0.474", "H 0.504 3.161 -3.744", "H -0.708 3.764 -2.556", "H 1.051 3.896 -2.194", "H -0.566 0.996 -3.741", "H -1.781 1.598 -2.555", "H -0.823 0.121 -2.188", "H 1.795 1.183 -3.252", "H 1.531 0.296 -1.708", "H 2.334 1.904 -1.692", "H 0.252 -3.013 -0.948", "H 0.281 -1.614 -0.275", "H 2.864 -0.675 0.480", "H 1.523 -0.403 1.192", "H 3.699 -2.553 -0.765", "H 2.303 -1.961 -1.106"], "held point 2": ["Si 1.732 0.518 -0.733", "Ge -0.469 1.032 -1.572", "Si -0.388 2.826 -3.181", "Si -2.171 1.359 0.091", "H 0.211 3.947 0.251", "O 0.999 2.927 2.376", "C -2.231 -3.134 0.356", "N -0.808 -3.283 0.805", "C 0.096 -3.267 -0.391", "C -0.452 -2.150 1.717", "C -0.647 -4.581 1.537", "O 2.396 4.739 -0.619", "O -1.095 -0.470 -2.464", "O 3.642 3.473 1.572", "H 1.715 0.263 0.729", "H 2.662 1.637 -1.020", "H 2.225 -0.703 -1.424", "H 0.915 3.536 -3.119", "H -1.481 3.805 -2.949", "H -0.549 2.254 -4.546", "H -3.170 0.264 -0.039", "H -2.860 2.657 -0.112", "H -1.599 1.316 1.460", "H 0.742 1.992 2.335", "H -2.331 -2.178 -0.170", "H -2.473 -3.967 -0.314", "H -2.878 -3.154 1.240", "H -0.063 -2.328 -0.932", "H -0.159 -4.120 -1.030", "H 1.133 -3.343 -0.044", "H -0.569 -1.210 1.168", "H -1.126 -2.172 2.582", "H 0.590 -2.273 2.037", "H 0.399 -4.676 1.850", "H -0.919 -5.399 0.859", "H -1.309 -4.572 2.411", "H 1.490 4.421 -0.293", "H 2.504 4.300 -1.477", "H 0.644 3.321 1.512", "H -0.489 -0.730 -3.174", "H 2.786 3.194 1.966", "H 3.352 3.928 0.751"], "saddle 3": ["Si 1.237 -3.152 2.390", "Ge -0.818 -1.943 2.557", "Si -0.582 0.400 3.010", "Si -2.399 -2.427 0.818", "H 0.291 -1.022 0.650", "O -1.551 -2.707 4.119", "C -1.106 3.322 -2.500", "N -0.408 2.308 -1.646", "C 0.721 1.693 -2.419", "C -1.376 1.237 -1.243", "C 0.135 2.974 -0.418", "O 0.625 -1.912 -1.432", "O 2.716 0.222 0.483", "O 3.068 -1.144 -1.921", "H 1.327 -4.170 3.474", "H 1.322 -3.857 1.085", "H 2.400 -2.237 2.515", "H -1.107 0.710 4.370", "H 0.842 0.818 2.960", "H -1.349 1.208 2.028", "H -3.670 -2.909 1.428", "H -1.891 -3.493 -0.084", "H -2.704 -1.221 0.008", "H -2.416 -2.322 4.324", "H -1.930 3.756 -1.921", "H -0.384 4.098 -2.779", "H -1.491 2.817 -3.394", "H 1.414 2.490 -2.715", "H 1.227 0.966 -1.775", "H 0.307 1.197 -3.304", "H -0.849 0.510 -0.616", "H -1.759 0.754 -2.149", "H -2.195 1.702 -0.681", "H -0.702 3.414 0.138", "H 0.842 3.753 -0.727", "H 0.642 2.218 0.192", "H 0.554 -2.865 -1.273", "H 0.423 -1.404 -0.219", "H 2.974 -0.211 -0.363", "H 1.828 -0.150 0.648", "H 3.660 -1.906 -1.851", "H 2.132 -1.513 -1.765"]}, "notes_on_the_results": {"doubts": ["The highest point of the climb is held point 1, and no saddle, so the barrier is only a rough one."]}, "run_times": ["search by a learned potential (OrbMol-v2) plus a model of solvation (42 atoms): 1,202 s on 32 vCPUs (AMD EPYC).", "convergence of saddles, with the descents to their ends, by B3LYP-D4 in C-PCM water, in PySCF, 6 runs (42 atoms): 920 to 6,465 s each on 16 vCPUs (AMD EPYC).", "relaxation of the lowest candidates by B3LYP-D4 in C-PCM water, in PySCF, 6 runs (42 atoms): 227 to 2,041 s each on 16 vCPUs (AMD EPYC, Intel Xeon).", "vibrations by B3LYP-D4 in C-PCM water, in PySCF, 18 runs (42 atoms): 749 to 1,922 s each on 32 vCPUs (AMD EPYC, Intel Xeon).", "def2-TZVPD single points in PySCF, in four functionals in SMD water, and in ωB97M-V also in C-PCM and a vacuum, 11 runs (42 atoms): 1,401 to 2,888 s each on 8 vCPUs (AMD EPYC, Intel Xeon).", "search by a learned potential (OrbMol-v2) plus a model of solvation, 3 runs (14 to 28 atoms): 23 to 2,044 s each on 16 vCPUs (AMD EPYC).", "relaxation of the lowest candidates by B3LYP-D4 in C-PCM water, in PySCF, 4 runs (2 to 15 atoms): 12 to 122 s each on 4 vCPUs (AMD EPYC).", "vibrations by B3LYP-D4 in C-PCM water, in PySCF, 3 runs (14 to 28 atoms): 105 to 659 s each on 16 vCPUs (AMD EPYC).", "relaxation of the lowest candidates by B3LYP-D4 in C-PCM water, in PySCF (28 atoms): 419 s on 8 vCPUs (AMD EPYC).", "search by a learned potential (OrbMol-v2) plus a model of solvation, 2 runs (2 to 3 atoms): 10 to 13 s each on 4 vCPUs (AMD EPYC).", "vibrations by B3LYP-D4 in C-PCM water, in PySCF, 2 runs (2 to 3 atoms): 4 to 7 s each on 4 vCPUs (AMD EPYC).", "ωB97M-V/def2-QZVPPD single point in SMD water, in PySCF, 9 runs (42 atoms): 566 to 1,177 s each on 32 vCPUs (AMD EPYC, Intel Xeon).", "def2-TZVPD single points in PySCF, in four functionals in SMD water, and in ωB97M-V also in C-PCM and a vacuum, 5 runs (2 to 28 atoms): 5 to 758 s each on 4 vCPUs (AMD EPYC).", "ωB97M-V/def2-QZVPPD single point in SMD water, in PySCF (14 atoms): 121 s on 4 vCPUs (AMD EPYC).", "ωB97M-V/def2-QZVPPD single point in SMD water, in PySCF (28 atoms): 291 s on 16 vCPUs (AMD EPYC)."]}